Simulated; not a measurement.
{"formula": "Rb4As2Se5", "space_group": "Cm", "property": "electric field gradients and quadrupole couplings", "method": {"name": "r²SCAN+rVV10", "program": "dft", "known_error": "In our tests on 74 crystals, 83 quadrupole couplings of various elements lay typically 10% from the measured ones, and within 25% four times in five, though small ones can be far off."}, "notes": ["The gradients are for atoms at rest. Vzz is the tensor's principal value of largest size. A coupling is the size of eQVzz/h, for the isotope's tabulated quadrupole moment Q (Stone, IAEA, INDC(NDS)-0833, 2021). A site's number counts its element's sites in the structure's order.", "The remaining notes are on the crystal's structure and ground state.", "The gap in r²SCAN+rVV10 is typically 20 to 30% too narrow, by our tests."], "values": {"sites": {"Rb1": {"Vzz_1e21_V_per_m2": 6.38, "asymmetry": 0.48, "isotope": "87Rb", "quadrupole_coupling_size_MHz": 20.6, "highest_NQR_line_MHz": 10.7}, "Rb2": {"Vzz_1e21_V_per_m2": 2.31, "asymmetry": 0.08, "isotope": "87Rb", "quadrupole_coupling_size_MHz": 7.46, "highest_NQR_line_MHz": 3.74}, "Rb3": {"Vzz_1e21_V_per_m2": 4.94, "asymmetry": 0.57, "isotope": "87Rb", "quadrupole_coupling_size_MHz": 15.9, "highest_NQR_line_MHz": 8.39}, "Rb4": {"Vzz_1e21_V_per_m2": -0.51, "asymmetry": 0.14, "isotope": "87Rb", "quadrupole_coupling_size_MHz": 1.65, "highest_NQR_line_MHz": 0.827}, "As1": {"Vzz_1e21_V_per_m2": -17.7, "asymmetry": 0.38, "Vzz_axis": "at 58° to its shortest bond (to Se)", "isotope": "75As", "quadrupole_coupling_size_MHz": 133, "highest_NQR_line_MHz": 68.3}, "As2": {"Vzz_1e21_V_per_m2": -17.8, "asymmetry": 0.51, "Vzz_axis": "at 59° to its shortest bond (to Se)", "isotope": "75As", "quadrupole_coupling_size_MHz": 134, "highest_NQR_line_MHz": 69.7}, "Se1": {"Vzz_1e21_V_per_m2": -39.0, "asymmetry": 0.59}, "Se2": {"Vzz_1e21_V_per_m2": 41.8, "asymmetry": 0.11}, "Se3": {"Vzz_1e21_V_per_m2": 41.6, "asymmetry": 0.16}}}, "structure": {"cell": {"a": 11.124, "b": 7.94, "c": 9.468, "beta": 106.3}, "sites": [["Rb", "2a", 0, 0, 0], ["Rb", "2a", 0.1314, 0, 0.5921], ["Rb", "2a", 0.3533, 0, 0.341], ["Rb", "2a", 0.6767, 0, 0.6265], ["As", "2a", 0.4524, 0, 0.8667], ["As", "2a", 0.7096, 0, 0.2527], ["Se", "2a", 0.6803, 0, 0.9861], ["Se", "4b", 0.0933, 0.2647, 0.2924], ["Se", "4b", 0.4284, 0.2285, 0.7001]], "relaxed_in": "r²SCAN+rVV10", "starting_structure": "a calculated one from the Alexandria database"}, "ground_state": {"method": "r²SCAN+rVV10", "program": "dft", "energy_above_hull_meV_per_atom": 32, "magnetic_order": "none"}, "notes_on_the_results": {"notes": ["By Löwdin's projections, As1's p orbital along the axis of Vzz holds 1.20 electrons, and the two across it 0.88 each on average; As2's p orbital along the axis of Vzz holds 1.21 electrons, and the two across it 0.88 each on average. These counts move charge from anions to cations, so they compare only between sites with like neighbours, and to about 0.03 electron. In our tests such counts followed large changes of a gradient, but not always those of about 10%.", "The remaining notes are on the crystal's structure and ground state.", "The crystal lies 32 meV per atom above another structure of this formula, one built by analogy with a form of K₄As₂Se₅, in space group P2_1/c."]}, "run_times": {"this_property": ["r²SCAN+rVV10 single point with electric field gradients (11 atoms, 96 k-points): 12 s on 16 vCPUs (AMD EPYC).", "r²SCAN+rVV10 single point (11 atoms, 96 k-points): 25 s on 16 vCPUs (Intel Xeon).", "Together these used 9.9 vCPU-minutes."]}}